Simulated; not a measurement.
{"material": "amorphous SiO₂/largely crystalline HfO₂ with an oxide layer of 50% Mg and 50% Sm", "family": "dipole layers between amorphous silica and largely crystalline hafnia", "design": {"dopant": "Mg", "codopant": "Sm", "share": 50}, "added_cations_1e14_per_cm2": {"Mg": 3.63, "Sm": 3.63}, "method": "Learned potentials made this structure. NEP89 quenched the two films, and PET-MAD relaxed them, and then, with every mass set to 25 u, melted the middle of the stack at 5000 K, held it at 3200 K for 4.5 ps, cooled it to 1400 K in 9 ps and then to 100 K, and relaxed it. r²SCAN in our DFT code at 500 eV (PAW, Γ point, dipole correction) then relaxed it for up to 12 steps, towards 0.12 eV/Å. Atoms tagged 0 stayed where the potentials put them, and those tagged 2 moved as one body. The undoped stacks' and crystalline oxides' values were calculated beforehand in our DFT code, with the same PAW files. A threshold shift is the vacuum step of a blank, which is the same stack with a layer of HfO₂, less this stack's. The learned potential is poor for open 4f shells, so it melted Y in place of Sm, and only the DFT relaxation tells the two apart. There Sm is trivalent, with its 4f electrons held in the core, so their levels are left out of the gap.", "check_against_measurements": "This method missed its check: for six elements, differences between mean shifts were 0.32 V off, where 0.25 was allowed and predicting no change gives 0.44. That supports a large change's direction, and not its size. The other quantities are unchecked. No measured shift was compared for Sm.", "limits": "There is no silicon channel, gate metal or fixed charge, and the layer was put at the interface by hand. The potentials have no explicit long-range electrostatics. PET-MAD's energies favour large dipoles more than r²SCAN's do, so it probably exaggerates differences between layers. The slab's free faces can set its gap. The melt's height is fixed by an assumed volume for each oxide, which the added thickness mostly repeats.", "note": "This is one small glass. Its step scatters from glass to glass by 0.6 to 1.2 V, depending on the layer, so only the mean of many is a prediction. A state's shares are as our DFT code divides it among the atoms, and another division would give other shares.", "caution": "Some of these results are doubtful; see the notes after them.", "zero_of_the_shifts": "The blank only adds HfO₂ to HfO₂, which should shift nothing, yet its vacuum step lies 0.26 ± 0.05 V from that of the stack with no layer, for an unknown cause. So the zero of these shifts is unsure by about that much, and those from the blank were mostly more negative than the measured ones.", "threshold_shift_of_all_cells_V": {"mean": -0.436, "standard_error": 0.072, "cells": 128, "mean_from_the_stack_with_no_layer": -0.172}, "r2SCAN": {"vacuum_step_hafnia_less_silica_eV": 0.162, "slab_gap_eV": 4.211, "highest_filled_state_shares": {"Si": 0.0, "O": 0.95, "Hf": 0.05, "Sm": 0.0, "Mg": 0.0}, "lowest_empty_state_shares": {"Si": 0.05, "O": 0.53, "Hf": 0.25, "Sm": 0.16, "Mg": 0.02}, "threshold_shift_V": -0.559, "largest_force_left_eV_per_angstrom": 0.059, "dopants": {"Mg": {"effective_coordination_number": 4.44, "oxygen_bond_angstrom": 2.059, "share_of_its_oxygens_on_Si": 0.67, "share_of_its_oxygens_on_Hf": 0.33}, "Sm": {"effective_coordination_number": 5.24, "oxygen_bond_angstrom": 2.326, "share_of_its_oxygens_on_Si": 0.68, "share_of_its_oxygens_on_Hf": 0.42}}, "Si_O_Si_bridges": 39, "oxygens_on_one_Si": 19, "O_O_bonds": 0}, "structure_from_the_learned_potentials": {"cell_angstrom": [10.5, 10.5, 30.0], "elements": "Si O O Si Si Si Si O O Si Si O Si O O O O O O Si O O Si O O O O Si O Si O Si O O O O O O Si O O O Si O Si O Si Si O Si O Si Si O O Si O O O O O O O Si O Si O O O O O O O O O O Hf O O O O O O Hf Hf O Hf Hf Hf Hf O Hf O O Hf Hf Hf O O O O O O Hf Hf O O O O O O O Hf O O Hf O O O O O Hf O Hf O O O O O O O Hf O Hf O Hf Hf O O O Hf O Hf Hf O Sm O Mg O O Sm O Sm O Sm O Mg O Mg O O Mg", "tags": "111001111100101010001101100110101000101010111000011100101001101101110101111211211211111112111211211121221121112122111221211122121221121121112211111111111111111111", "positions_angstrom": [[4.883, 0.05, 16.578], [4.667, 5.112, 10.408], [4.127, 7.341, 11.676], [3.596, 3.694, 6.806], [5.059, 10.08, 8.626], [9.358, 5.682, 13.066], [3.058, 4.53, 16.537], [8.354, 0.312, 11.882], [2.06, 1.463, 15.876], [0.681, 9.246, 13.963], [6.963, 6.134, 8.393], [6.933, 4.547, 8.684], [9.399, 9.763, 11.248], [4.485, 0.013, 5.416], [9.332, 4.208, 13.666], [4.47, 0.942, 7.93], [2.518, 2.328, 13.308], [0.477, 1.61, 8.073], [4.698, 9.013, 7.478], [1.615, 8.083, 7.265], [6.91, 5.169, 14.974], [10.248, 5.765, 9.539], [4.222, 6.594, 6.759], [0.026, 1.744, 14.174], [8.313, 3.596, 10.849], [10.227, 4.294, 7.415], [6.672, 10.283, 8.792], [3.803, 8.98, 11.37], [3.247, 4.835, 12.555], [5.058, 1.201, 6.412], [9.309, 6.738, 14.33], [3.952, 9.093, 6.014], [10.099, 10.48, 9.97], [4.401, 7.62, 5.478], [2.312, 8.982, 6.056], [0.42, 6.954, 7.192], [1.85, 10.372, 13.896], [8.428, 6.353, 7.691], [4.482, 3.57, 9.884], [5.656, 6.439, 7.501], [10.36, 9.238, 12.532], [4.059, 3.789, 8.354], [2.528, 3.404, 12.132], [3.406, 2.853, 10.877], [7.333, 3.3, 9.636], [4.502, 2.638, 5.962], [7.608, 0.792, 7.894], [0.862, 3.185, 7.89], [8.03, 2.126, 8.765], [7.562, 7.422, 11.197], [1.607, 7.873, 13.982], [0.829, 4.918, 10.46], [9.959, 5.845, 7.931], [2.048, 3.235, 6.79], [8.849, 8.317, 10.755], [10.395, 0.1, 8.327], [6.895, 6.934, 9.82], [1.39, 3.783, 9.317], [3.802, 5.15, 6.158], [4.553, 9.6, 10.062], [2.238, 9.002, 11.217], [8.996, 0.065, 7.464], [0.97, 3.703, 11.674], [3.591, 5.876, 11.322], [0.916, 9.347, 8.066], [1.628, 1.469, 14.362], [5.856, 2.739, 10.116], [6.696, 8.266, 12.264], [6.688, 1.162, 6.577], [2.101, 6.022, 10.621], [2.917, 7.122, 7.674], [7.922, 6.177, 12.288], [7.5, 2.035, 13.964], [1.544, 3.565, 19.817], [9.017, 8.681, 17.866], [6.765, 0.384, 24.584], [5.175, 3.948, 18.774], [0.964, 8.387, 20.215], [8.695, 6.16, 22.944], [8.975, 0.77, 16.686], [7.145, 7.326, 16.291], [9.959, 4.12, 22.203], [6.26, 3.646, 17.065], [5.68, 10.164, 19.624], [6.996, 7.162, 14.144], [10.398, 5.598, 19.688], [10.135, 7.465, 18.896], [5.192, 6.902, 20.071], [0.215, 2.46, 21.214], [5.293, 5.96, 23.454], [8.946, 3.619, 16.982], [5.638, 2.526, 21.663], [3.366, 3.45, 17.755], [3.606, 9.552, 23.412], [2.563, 8.827, 19.147], [10.358, 6.044, 21.696], [7.632, 7.738, 22.238], [3.743, 3.975, 15.217], [5.321, 0.901, 15.275], [4.54, 8.304, 18.614], [6.678, 4.962, 24.428], [3.958, 9.248, 16.134], [0.398, 7.661, 22.708], [5.525, 10.003, 23.394], [0.058, 4.098, 18.226], [6.476, 8.525, 20.501], [7.439, 2.827, 22.495], [6.222, 6.243, 21.673], [1.558, 1.039, 20.462], [3.56, 7.716, 20.992], [2.017, 2.623, 22.329], [9.119, 7.654, 20.761], [2.77, 0.695, 22.157], [6.091, 8.031, 23.564], [6.14, 5.957, 18.328], [5.077, 7.498, 16.706], [3.771, 6.005, 16.835], [6.411, 0.416, 21.777], [4.651, 4.247, 22.431], [6.986, 1.02, 19.126], [3.539, 6.692, 23.956], [2.898, 4.208, 21.293], [9.597, 0.03, 19.876], [7.592, 5.255, 16.862], [8.574, 9.418, 22.856], [9.918, 0.952, 22.299], [9.412, 3.002, 19.706], [8.93, 2.547, 24.534], [0.567, 2.09, 17.942], [1.866, 5.786, 21.922], [4.486, 1.438, 22.981], [8.863, 1.355, 18.72], [4.416, 0.773, 17.957], [8.207, 1.076, 23.415], [1.922, 10.343, 18.134], [10.215, 9.485, 21.573], [8.332, 4.203, 23.629], [3.813, 10.323, 20.44], [4.043, 2.575, 20.204], [6.45, 3.546, 20.122], [2.489, 7.819, 22.712], [1.484, 9.75, 22.46], [8.129, 9.448, 16.369], [2.492, 1.727, 18.765], [10.398, 9.27, 15.397], [6.522, 0.007, 13.176], [1.376, 7.663, 17.791], [3.53, 8.86, 14.214], [6.24, 9.698, 17.147], [9.545, 6.049, 17.344], [9.162, 2.453, 12.415], [5.084, 7.483, 14.641], [0.571, 6.813, 15.864], [4.02, 5.262, 19.862], [5.697, 3.164, 15.038], [7.55, 9.15, 14.481], [1.128, 7.578, 11.782], [0.034, 5.974, 11.993], [0.64, 0.383, 16.738], [4.429, 9.747, 12.679], [1.42, 4.815, 16.634], [9.039, 2.42, 15.372]]}, "structure_after_r2SCAN": {"cell_angstrom": [10.5, 10.5, 30.0], "elements": "Si O O Si Si Si Si O O Si Si O Si O O O O O O Si O O Si O O O O Si O Si O Si O O O O O O Si O O O Si O Si O Si Si O Si O Si Si O O Si O O O O O O O Si O Si O O O O O O O O O O Hf O O O O O O Hf Hf O Hf Hf Hf Hf O Hf O O Hf Hf Hf O O O O O O Hf Hf O O O O O O O Hf O O Hf O O O O O Hf O Hf O O O O O O O Hf O Hf O Hf Hf O O O Hf O Hf Hf O Sm O Mg O O Sm O Sm O Sm O Mg O Mg O O Mg", "tags": "111001111100101010001101100110101000101010111000011100101001101101110101111211211211111112111211211121221121112122111221211122121221121121112211111111111111111111", "positions_angstrom": [[4.73, 0.291, 16.448], [4.672, 5.166, 10.363], [4.081, 7.408, 11.606], [3.596, 3.694, 6.806], [5.059, 10.08, 8.626], [9.285, 5.764, 13.023], [2.931, 4.824, 16.439], [8.255, 0.39, 11.722], [2.16, 1.59, 15.883], [0.631, 9.465, 13.877], [6.963, 6.134, 8.393], [6.933, 4.547, 8.684], [9.326, 9.828, 11.184], [4.485, 0.013, 5.416], [9.271, 4.307, 13.668], [4.47, 0.942, 7.93], [2.62, 2.435, 13.315], [0.477, 1.61, 8.073], [4.698, 9.013, 7.478], [1.615, 8.083, 7.265], [6.874, 5.4, 14.868], [10.239, 5.773, 9.53], [4.222, 6.594, 6.759], [0.1, 1.95, 14.257], [8.373, 3.693, 10.788], [10.227, 4.294, 7.415], [6.672, 10.283, 8.792], [3.697, 9.022, 11.298], [3.279, 4.911, 12.5], [5.058, 1.201, 6.412], [9.23, 6.9, 14.208], [3.952, 9.093, 6.014], [10.09, 10.523, 9.942], [4.401, 7.62, 5.478], [2.312, 8.982, 6.056], [0.42, 6.954, 7.192], [1.824, 10.558, 13.823], [8.428, 6.353, 7.691], [4.512, 3.609, 9.877], [5.656, 6.439, 7.501], [10.31, 9.444, 12.462], [4.059, 3.789, 8.354], [2.569, 3.477, 12.118], [3.448, 2.888, 10.88], [7.361, 3.32, 9.631], [4.502, 2.638, 5.962], [7.608, 0.792, 7.894], [0.862, 3.185, 7.89], [8.03, 2.126, 8.765], [7.527, 7.478, 11.145], [1.533, 8.073, 13.844], [0.823, 4.94, 10.447], [9.959, 5.845, 7.931], [2.048, 3.235, 6.79], [8.844, 8.348, 10.727], [10.395, 0.1, 8.327], [6.868, 6.98, 9.775], [1.39, 3.783, 9.317], [3.802, 5.15, 6.158], [4.522, 9.638, 10.042], [2.143, 9.013, 11.056], [8.996, 0.065, 7.464], [1.005, 3.748, 11.679], [3.58, 5.938, 11.253], [0.916, 9.347, 8.066], [1.698, 1.629, 14.384], [5.887, 2.784, 10.153], [6.637, 8.352, 12.158], [6.688, 1.162, 6.577], [2.083, 6.046, 10.577], [2.917, 7.122, 7.674], [7.865, 6.233, 12.214], [7.496, 2.181, 13.855], [1.415, 3.955, 19.681], [8.887, 8.953, 17.71], [6.616, 0.796, 24.454], [5.034, 4.312, 18.674], [0.804, 8.78, 20.101], [8.546, 6.572, 22.814], [8.868, 1.061, 16.57], [7.069, 7.578, 16.176], [9.81, 4.532, 22.073], [6.11, 3.977, 16.963], [5.525, 10.565, 19.523], [6.935, 7.368, 14.06], [10.271, 5.966, 19.6], [10.002, 7.811, 18.805], [5.055, 7.286, 19.951], [0.068, 2.872, 21.106], [5.144, 6.372, 23.324], [8.798, 3.876, 16.919], [5.481, 2.959, 21.555], [3.268, 3.753, 17.642], [3.456, 9.963, 23.282], [2.425, 9.136, 19.027], [10.207, 6.453, 21.59], [7.482, 8.15, 22.108], [3.565, 4.278, 15.097], [5.184, 1.106, 15.123], [4.415, 8.644, 18.489], [6.528, 5.373, 24.298], [3.821, 9.475, 16.034], [0.248, 8.073, 22.578], [5.376, 10.414, 23.264], [-0.072, 4.446, 18.152], [6.328, 8.918, 20.376], [7.29, 3.238, 22.364], [6.077, 6.643, 21.55], [1.388, 1.445, 20.344], [3.425, 8.107, 20.864], [1.868, 3.035, 22.199], [8.967, 8.046, 20.632], [2.62, 1.107, 22.026], [5.942, 8.443, 23.434], [5.982, 6.324, 18.188], [5.005, 7.764, 16.628], [3.608, 6.316, 16.709], [6.261, 0.828, 21.646], [4.502, 4.659, 22.3], [6.819, 1.407, 18.945], [3.389, 7.104, 23.826], [2.741, 4.624, 21.158], [9.416, 0.412, 19.719], [7.482, 5.532, 16.777], [8.424, 9.829, 22.725], [9.768, 1.364, 22.169], [9.284, 3.364, 19.584], [8.781, 2.959, 24.403], [0.46, 2.436, 17.793], [1.717, 6.198, 21.791], [4.336, 1.85, 22.85], [8.699, 1.747, 18.558], [4.295, 1.04, 17.825], [8.058, 1.488, 23.284], [1.756, 10.658, 18.069], [10.068, 9.906, 21.439], [8.182, 4.615, 23.499], [3.643, 10.726, 20.3], [3.921, 2.95, 20.08], [6.328, 3.965, 20.01], [2.339, 8.231, 22.582], [1.335, 10.162, 22.33], [8.014, 9.752, 16.233], [2.364, 2.042, 18.642], [10.327, 9.518, 15.284], [6.372, 0.216, 13.042], [1.265, 7.961, 17.733], [3.444, 8.995, 14.149], [6.119, 9.963, 16.984], [9.42, 6.307, 17.277], [9.253, 2.46, 12.348], [5.022, 7.707, 14.563], [0.515, 7.063, 15.774], [3.878, 5.647, 19.737], [5.568, 3.416, 14.888], [7.508, 9.356, 14.346], [1.052, 7.64, 11.754], [0.001, 5.997, 11.968], [0.507, 0.716, 16.648], [4.262, 9.825, 12.592], [1.296, 5.045, 16.555], [9.002, 2.77, 15.262]]}, "notes_on_the_results": {"known_limit": "Where our DFT code holds a lanthanide's 4f shell in the core, it uses pslibrary's PAW files with an added f projector. That projector was set by agreement with VASP, so a repeat in VASP isn't wholly independent. "}, "run_times": ["melt and quench of 2 cells with the learned potential PET-MAD, 64 runs (162 atoms): 2,073 to 5,385 s each on 4 vCPUs (AMD EPYC, Intel Xeon).", "r²SCAN relaxation in our DFT code, 128 runs (162 atoms): 126 to 837 s each on 16 vCPUs (AMD EPYC, Intel Xeon).", "HSE06 single point in our DFT code, 4 runs (162 atoms): 454 to 574 s each on 16 vCPUs (AMD EPYC)."]}